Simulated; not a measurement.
{"formula": "Sr2AuSi", "space_group": "P2_1/m", "property": "Mössbauer parameters", "of": {"nucleus": "197Au"}, "method": {"name": "r²SCAN", "program": "dft", "known_error": "Those of linear gold(I) were 11 to 38% too small, and those of square-planar gold(III) up to 1.9 mm/s off, most of all where the measured one is near zero."}, "notes": ["Spin–orbit coupling is left out, which can move the gradients at and beside Au. In our tests it moved some heavy elements' by next to nothing, and Bi's in Bi₂Se₃ by over half.", "Where the asymmetry is near 1, the signs and Vzz's axis say little.", "The line was fitted to shifts from −1.47 to +2.45 mm/s, so one outside that range may be further off."], "structure": {"cell": {"a": 6.047, "b": 4.542, "c": 8.867, "beta": 106.66}, "sites": [["Sr", "2e", 0.2121, 0.25, 0.4226], ["Sr", "2e", 0.7169, 0.25, 0.9332], ["Au", "2e", 0.1766, 0.25, 0.7753], ["Si", "2e", 0.6617, 0.25, 0.2822]], "relaxed_in": "r²SCAN", "starting_structure": "a calculated one from the Alexandria database"}, "values": {"sites": {"Au": {"isomer_shift_mm_per_s": null, "quadrupole_splitting_mm_per_s": 5.37, "Vzz_1e21_V_per_m2": 43.9, "asymmetry": 0.99}}}, "ground_state": {"method": "r²SCAN", "program": "dft", "energy_above_hull_meV_per_atom": 65, "magnetic_order": "none"}, "notes_on_the_results": {"notes": ["The parameters are for atoms at rest. Velocities are for the γ ray of 77.3 keV. The splitting has the sign of eQVzz, for the ground level's tabulated quadrupole moment Q of +547 mb (Stone, IAEA, INDC(NDS)-0833, 2021).", "At Au the isomer shift comes out as +5.44 mm/s.", "At Au the asymmetry is so near 1 that the quadrupole splitting and Vzz have no sign.", "By Löwdin's projections in the DFT code, Au's d orbitals hold 9.61 electrons, and dxy + dx²−y² − (dxz + dyz)/2 − dz² is +0.07, with z along the axis of Vzz. These counts move charge from anions to cations, so they compare only between sites with like neighbours, and to about 0.03 electron. A positive imbalance makes Vzz more positive, but uneven p orbitals, which aren't counted, often outweigh it.", "The isomer shift is against a source in Pt, from the density at the nucleus by a straight line that is fitted to the measured shifts of 12 sites. It misses those by nearly a fifth of their range, so the shift isn't given as a value."]}, "run_times": {"this_property": ["r²SCAN single point with electric field gradients (8 atoms, 1,680 k-points): 75 s on 16 vCPUs (Intel Xeon).", "r²SCAN single point with electric field gradients on a coarser k-mesh as a check (8 atoms, 792 k-points): 1.8 min on 4 vCPUs (Intel Xeon).", "r²SCAN single point (8 atoms, 378 k-points): 11 s on 16 vCPUs (AMD EPYC).", "Together these used 30 vCPU-minutes."]}}